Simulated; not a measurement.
{"formula": "Cs3RhCl7", "space_group": "P4/mbm", "property": "magnetic ground state among collinear orders", "method": {"name": "r²SCAN+rVV10", "program": "dft", "known_error": "On insulators without a U in our tests, it told rightly whether a magnet has a net moment or is an antiferromagnet in 124 of 135, missed measured ordered moments by 0.4 μB on average, and gave an order to 9 of 22 that really have none. Its competing phases and elements may have used any of our builds. Put on one zero, their energies agreed within 0.13 meV per atom in nine of ten, but about one magnetic run in fifty ended in another state."}, "notes": ["The moments are spins alone, and a site's is that within a sphere whose radius is about 0.4 of its atom's shortest bond. That holds only a third to three quarters of a 4d or 5d ion's spin.", "A label such as Cl3 counts that element's sites, in the structure's order.", "Without a U, the gap in r²SCAN+rVV10 of a compound with moments on an open d shell can be several times too narrow."], "caution": "Some of these results are doubtful; see the notes after them.", "structure": {"cell": {"a": 9.82, "c": 7.085}, "sites": [["Cs", "2a", 0, 0, 0], ["Cs", "4h", 0.1793, 0.6793, 0.5], ["Rh", "2d", 0, 0.5, 0], ["Cl", "2b", 0, 0, 0.5], ["Cl", "4g", 0.1692, 0.6692, 0], ["Cl", "8k", 0.3824, 0.8824, 0.23]], "relaxed_in": "r²SCAN+rVV10", "starting_structure": "a calculated one from the Alexandria database"}, "values": {"magnetic_order": "antiferromagnetic", "kind_of_order_is_decided_in_this_method": true, "net_moment_μB_per_formula_unit": 0.0, "site_moments_μB": {"Rh": [0.58, -0.58], "Cl3": [0.06, -0.06]}, "list_of_orders": [{"order": "the ground state's order (spins opposed in half of the Rh–Rh pairs at 6.94 Å and all at 7.09 Å)", "energy_meV_per_magnetic_atom": -2.8}, {"order": "spins opposed in none of the Rh–Rh pairs at 6.94 Å and all at 7.09 Å", "energy_meV_per_magnetic_atom": -2.4}, {"order": "spins opposed in all of the Rh–Rh pairs at 6.94 Å and all at 7.09 Å", "energy_meV_per_magnetic_atom": -0.7}, {"order": "parallel spins", "energy_meV_per_magnetic_atom": 0}]}, "ground_state": {"method": "r²SCAN+rVV10", "program": "dft", "energy_above_hull_meV_per_atom": 32}, "notes_on_the_results": {"notes": ["By their coarse meshes of k-points, the list's energies can be several meV off.", "Spins are opposed in half of the Rh–Rh pairs at 6.94 Å and in all at 7.09 Å. The spins form (101) layers 2.9 Å apart, two up and two down. With its spins parallel, the net moment is 1.00 μB per formula unit, which counts the spin outside the spheres too.", "This is the lowest state found from seven collinear starts. The list's distances and energies, per Rh, are from rougher runs with fewer k-points, on the structure relaxed from parallel spins. With the full k-points, and relaxed only where that promised a gain, this state lies 2.9 meV per Rh below parallel spins. Relaxing this order promised next to no gain, so its structure is the one to which the parallel start relaxed. The list leaves out further states, from +0.9 up.", "The ground state leaves out spin–orbit coupling, which is strong on Rh, and can change or remove the moments, and with them the order and any gap."]}}